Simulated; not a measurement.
{"formula": "Sc2CO", "space_group": "R-3m", "property": "phonon spectrum", "method": {"name": "harmonic phonons by finite displacements in r²SCAN", "program": "The DFT code for the forces and phonopy 4.13 for the interpolation, with our own scripts for the force constants and sums", "known_error": "In our tests on crystals that r²SCAN makes metals without moments, the entropy at 298 K was typically 2% from the measured one and at worst 13% too low (13 crystals), the highest optical frequency at Γ, without any longitudinal shift, typically 4% and at worst 14% (14), and the zone's boundary wasn't tested."}, "notes": ["The force constants are from frozen waves at 8 distinct wavevectors, on a superlattice that is at least 12 Å across.", "The electrons are smeared by 0.15 eV, which weakens any anomaly that comes from the Fermi surface.", "The sums over the modes are given whether or not the crystal survives to each temperature, and leave out anharmonicity, thermal expansion and the electrons' part.", "The k-points can move a metal's low modes far: in our tests a denser mesh raised one by half in one metal, and made a large imaginary one real in another.", "An instability that the Fermi surface causes between the calculated wavevectors could be missed, as could a weak one to a uniform strain.", "The Debye temperature is that of a Debye spectrum with the same mean frequency, and can lie far from the usual one, which rests on the sound waves.", "The dispersion's lines are in the reciprocal axes of the conventional cell, and run from Γ up to the wave that doubles the primitive cell. A point with * is interpolated, which is least sure for the lowest branches, and can make a real mode imaginary.", "Wavevectors q are in the reciprocal axes of the conventional cell."], "caution": "Some of these results are doubtful; see the notes after them.", "structure": {"cell": {"a": 3.235, "c": 15.846}, "sites": [["Sc", "6c", 0, 0, 0.2536], ["C", "3a", 0, 0, 0], ["O", "3b", 0, 0, 0.5]], "relaxed_in": "r²SCAN", "starting_structure": "a calculated one from the Materials Project"}, "values": {"has_imaginary_modes": false, "highest_frequency_cm-1": 714, "optical_frequencies_at_gamma_cm-1": [212, 212, 223, 223, 307, 428, 436, 436, 658], "frequencies_at_zone_boundary_cm-1": {"q = (0, 0, 3/2)": [109, 109, 192, 192, 240, 276, 276, 319, 424, 424, 532, 714], "q = (1/2, 0, 1/2)": [202, 221, 253, 273, 313, 328, 350, 394, 444, 453, 525, 670], "q = (0, 1/2, 1)": [203, 208, 231, 237, 301, 303, 331, 387, 431, 442, 540, 675]}, "dispersion_cm-1": {"(ζ, 0, 0)": {"ζ = 0": [0, 0, 0, 212, 212, 223, 223, 307, 428, 436, 436, 658], "ζ = 3/8*": [185, 205, 221, 286, 308, 318, 342, 381, 421, 455, 548, 699], "ζ = 3/4": [165, 178, 205, 230, 274, 279, 306, 356, 379, 454, 630, 652], "ζ = 9/8*": [103, 155, 179, 207, 240, 269, 292, 352, 418, 428, 555, 683], "ζ = 3/2": [203, 208, 231, 237, 301, 303, 331, 387, 431, 442, 540, 675]}, "(ζ, ζ, 0)": {"ζ = 0": [0, 0, 0, 212, 212, 223, 223, 307, 428, 436, 436, 658], "ζ = 1/6*": [148, 188, 234, 252, 283, 313, 353, 357, 390, 488, 588, 670], "ζ = 1/4": [206, 238, 275, 280, 304, 338, 345, 384, 404, 522, 554, 654], "ζ = 1/3*": [238, 252, 263, 277, 331, 341, 357, 387, 393, 509, 609, 609], "ζ = 1/2": [203, 208, 231, 237, 301, 303, 331, 387, 431, 442, 540, 675]}, "(0, 0, ζ)": {"ζ = 0": [0, 0, 0, 212, 212, 223, 223, 307, 428, 436, 436, 658], "ζ = 3/8*": [43, 43, 81, 209, 209, 232, 232, 338, 421, 434, 434, 669], "ζ = 3/4*": [78, 78, 154, 202, 202, 251, 251, 361, 429, 429, 445, 691], "ζ = 9/8*": [101, 101, 196, 196, 212, 269, 269, 337, 425, 425, 506, 708], "ζ = 3/2": [109, 109, 192, 192, 240, 276, 276, 319, 424, 424, 532, 714]}}, "density_of_states": {"bin_width_cm-1": 40, "percent_of_modes": [0, 0, 1, 2, 6, 15, 11, 12, 11, 12, 4, 4, 3, 4, 3, 2, 6, 2]}, "mean_frequency_cm-1": 356, "mean_frequency_by_element_cm-1": {"Sc": 269, "C": 542, "O": 344}, "debye_temperature_of_the_mean_frequency_K": 683, "widest_gap_cm-1": 0, "zero_point_energy_meV_per_atom": 66.2, "vibrational_free_energy_meV_per_atom": {"50 K": 66, "100 K": 66, "200 K": 59, "298 K": 46, "600 K": -32, "1000 K": -192}, "vibrational_entropy_J_per_K_mol_atoms": {"50 K": 0.3, "100 K": 2.4, "200 K": 9.8, "298 K": 16.7, "600 K": 31.9, "1000 K": 44.1}, "isochoric_heat_capacity_J_per_K_mol_atoms": {"50 K": 1.0, "100 K": 6.2, "200 K": 15.1, "298 K": 19.4, "600 K": 23.3, "1000 K": 24.3}, "isochoric_specific_heat_at_298_K_J_per_g_K": 0.657, "mean_on_site_force_constant_N_per_m": {"Sc": 213, "C": 217, "O": 118}, "rms_displacement_along_one_axis_at_298_K_Å": {"Sc": 0.059, "C": 0.063, "O": 0.074}, "rms_displacement_along_one_axis_at_0_K_Å": {"Sc": 0.04, "C": 0.053, "O": 0.057}, "rms_displacement_by_axis_at_298_K_Å": {"Sc": {"c": 0.057, "perpendicular to c": 0.06}, "C": {"c": 0.064, "perpendicular to c": 0.062}, "O": {"c": 0.07, "perpendicular to c": 0.076}}}, "ground_state": {"method": "r²SCAN", "program": "dft", "energy_above_hull_meV_per_atom": 20, "magnetic_order": "none"}, "notes_on_the_results": {"notes": ["The zone's boundary is listed only where a wave doubles the cell. The softest mode there has 94% of its kinetic energy on Sc, and moves the atoms mostly perpendicular to c. Sc moves furthest.", "The spectrum has no gap wider than 6 cm⁻¹.", "It's calculated as a metal, without LO–TO splitting, so if the real crystal has a gap, the top of each band of modes may be too low.", "The remaining notes are on the crystal's structure and ground state.", "The crystal lies 20 meV per atom above another structure of this formula, one from our own calculations in space group I4_1/amd.", "The ground state's bands, in r²SCAN, touch or overlap only slightly, and that functional can close a real gap."]}, "run_times": {"this_property": ["r²SCAN single point (4 atoms, 3,136 k-points): 26 s on 4 vCPUs (Intel Xeon).", "r²SCAN single point, 33 runs: from 19 s (4 atoms, 3,136 k-points) to 1.8 min (16 atoms, 784 k-points) on 16 vCPUs (Intel Xeon), summing to 31 min.", "phonopy, phonon spectrum and thermal properties from given force constants (4 atoms): 2 s on 4 vCPUs (AMD EPYC).", "phonopy, phonon density of states from given force constants (4 atoms): 2 s on 4 vCPUs (AMD EPYC).", "phonopy, phonon dispersion from given force constants (4 atoms): 2 s on 4 vCPUs (AMD EPYC).", "Together these used 8.3 vCPU-hours."]}}